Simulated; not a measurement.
{"formula": "SiSeS", "space_group": "C2/m", "property": "lattice thermal conductivity", "of": {"temperature_K": 600}, "method": {"name": "the phonons' Boltzmann equation by relaxation times, with three-phonon and isotope scattering, and wave-like tunnelling between branches, on forces from r²SCAN+rVV10", "program": "The DFT code and phono3py 4.13, with our own scripts for the force constants", "known_error": "In our tests near 300 K, some in PBEsol, crystals that were too anharmonic for this method or had imaginary modes came out at 0.3 to 4 times the measured value."}, "notes": ["Se and S are ordered here on sites with like surroundings, over which a real sample may mix them at random. The conductivity is the ordered model's. Scattering by disorder is left out, so the disordered alloy's may be several times lower, above all where it mixes unlike masses.", "Wavevectors q are in the reciprocal axes of the conventional cell.", "The remaining notes are on the crystal's structure and ground state.", "The gap in r²SCAN+rVV10 is typically 20 to 30% too narrow, by our tests."], "caution": "Some of these results are doubtful; see the notes after them.", "structure": {"cell": {"a": 11.296, "b": 5.684, "c": 5.688, "beta": 120.38}, "sites": [["Si", "4g", 0, 0.2439, 0], ["Se", "4i", 0.3734, 0, 0.6543], ["S", "4i", 0.1137, 0, 0.9046]], "relaxed_in": "r²SCAN+rVV10", "starting_structure": "a calculated one from the Open Quantum Materials Database"}, "values": {"conductivity_W_per_m_K": null}, "ground_state": {"method": "r²SCAN+rVV10", "program": "dft", "energy_above_hull_meV_per_atom": 15, "magnetic_order": "none"}, "notes_on_the_results": {"notes": ["The conductivity isn't settled, since the fitted force constants give imaginary phonons, among them one of 5i cm⁻¹ at q = (2/3, 0, −1/3) (in the Brillouin zone of C2/m), moving the atoms mostly along b, with 57% of its kinetic energy on Se, 23% on S and 20% on Si, which may be the fit's error or a real instability.", "With the imaginary modes simply left out, phono3py gives 3.1 W/(m K) at 600 K, as a mean over directions, with principal values from 0.63 to 8.1. That is by relaxation times and tunnelling, and without four-phonon scattering. It may be far off, and counts as no value. In our test in DFT, five real crystals with modes of up to 110i cm⁻¹ came out at 0.3 to 1.9 times their measured conductivities.", "Its harmonic spectrum, by frozen waves, leaves it unsettled whether any mode is imaginary. The lowest came out at 5i cm⁻¹ at q = (1, 0, 1/2)."]}, "run_times": {"this_property": ["Drawing of randomly displaced supercells: 2 s on 4 vCPUs (AMD EPYC).", "r²SCAN+rVV10 single point, 94 runs: from 6 s to 18 s (both of those: 30 atoms, 9 k-points) on 16 vCPUs, summing to 15 min.", "r²SCAN+rVV10 single point, 154 runs: from 8 s (18 atoms, 12 k-points) to 24 s (24 atoms, 12 k-points) on 4 vCPUs (AMD EPYC), summing to 38 min.", "r²SCAN DFPT permittivity and Born charges with their ground state (6 atoms, 120 k-points, further k-points of its own for the field's response): 9 s on 16 vCPUs (AMD EPYC).", "phono3py, harmonic phonons, after a fit of force constants to given forces (6 atoms, 2,366 q-points): 36 s on 16 vCPUs (AMD EPYC).", "phono3py, phonon Boltzmann transport by relaxation times with three-phonon scattering, after a fit of force constants to given forces (6 atoms, 2,366 q-points): 5.2 min on 16 vCPUs (AMD EPYC).", "Together these used 8.0 vCPU-hours."]}}